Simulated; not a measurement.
{"formula": "SrZrO3", "space_group": "C2/m", "property": "spin–orbit splittings at the band edges", "method": {"name": "r²SCAN with spin–orbit coupling", "program": "dft", "known_error": "In our tests on 11 semiconductors with no atom heavier than tellurium, r²SCAN's split-off energies were typically 5% under the measured ones (in Carrier and Wei, arXiv:cond-mat/0403409), while its gaps are usually too narrow, and its spin splittings have had only one test against measurement (Sakano et al., arXiv:1205.3005)."}, "notes": ["The bands, and so the gap, were made self-consistent with spin–orbit coupling, with no atom moved.", "The crystal has an inversion, which with time reversal keeps every level twofold, so no band's spins are split.", "Coordinates of k are in the reciprocal axes of the conventional cell.", "The remaining notes are on the crystal's structure and ground state.", "The gap in r²SCAN is typically 20 to 30% too narrow, by our tests."], "values": {"r²SCAN_gap_without_the_coupling_eV": 4.33, "r²SCAN_gap_with_the_coupling_eV": 4.33, "valence_top_at": "near k = (0.83, 0, 0.17)", "conduction_bottom_at": "Γ", "valence_spin_splitting_meV": 0, "valence_spin_splitting_coefficient_α_eV_Å": 0, "conduction_spin_splitting_meV": 0, "conduction_spin_splitting_coefficient_α_eV_Å": 0}, "structure": {"cell": {"a": 11.801, "b": 3.872, "c": 6.754, "beta": 96.29}, "sites": [["Sr", "4i", 0.1311, 0, 0.3748], ["Zr", "4i", 0.3726, 0, 0.0909], ["O", "4i", 0.1734, 0, 0.9927], ["O", "4i", 0.3353, 0, 0.3737], ["O", "4i", 0.4569, 0, 0.8128]], "relaxed_in": "r²SCAN", "starting_structure": "a calculated one from the Alexandria database"}, "ground_state": {"method": "r²SCAN", "program": "dft", "energy_above_hull_meV_per_atom": 109, "magnetic_order": "none"}, "notes_on_the_results": {"notes": ["Without the coupling, neither edge is a threefold level that lies clear of the other bands, so no split-off energy is given.", "The remaining notes are on the crystal's structure and ground state.", "The crystal lies 109 meV per atom above another structure of this formula, a measured one (COD 1528398) in space group Pnma."]}, "run_times": {"this_property": ["r²SCAN+SOC single point with band energies (10 atoms, 60 k-points, with a search for the band edges over many further k-points): 11 s on 16 vCPUs (AMD EPYC)."]}}